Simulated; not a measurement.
{"material": "amorphous Sc₀.₈Nd₀.₂O₁.₂₉N₀.₁₄ on 4H-SiC", "family": "amorphous insulators on GaN and silicon carbide", "design": {"channel": "4H-SiC", "host": "Sc", "guest": "Nd", "share": 0.2, "nitrogen": 0.1}, "what": "one cell of amorphous Sc₀.₈Nd₀.₂O₁.₂₉N₀.₁₄", "formula": "Nd9Sc35N6O57", "method": "Quenched from the melt with the learned potential PET-MAD, which also gave the vibrations, and relaxed with its cell in r²SCAN (our DFT code). The gap with vibrations is from one snapshot, so its difference from the gap at rest is noisy. A gap is at Γ. It passes over one filled level for every 20 anions, and up to as many empty ones that are spread over fewer than ten atoms. The optical permittivity is from r²SCAN in VASP.", "check_against_measurements": {"summary": "Barriers for holes were compared with 18 photoemission values from three groups, mostly of simple oxides on GaN. A change of insulator within one group's values was 0.63 eV off, against 1.03 eV for predicting no change, but among the metal oxides alone it was hardly better than predicting no change. Barriers for electrons failed the same check (1.6 eV off, no better than no change), and oxynitrides, the interface's own dipole and the other properties are unchecked.", "properties": {"barrier for holes": {"bar": "missed, with an error in a change of 0.63 eV, where 0.5 was allowed and predicting no change gives 1.03", "least_change_taken_as_resolved": "0.65 eV"}}, "failed": {"barrier for electrons": "an error in a change of 1.63 eV, against a bar of 0.50 and 1.60 for predicting no change"}}, "known_limit": "Against 12 measured cases on GaN and SiC, ten of this method's conduction edges were within about 0.8 eV, as often high as low. MgO's was about 3 eV too low, and that of an oxide of Al and Ti 1.5 eV too high. So a change in the barrier for electrons between insulators was no better than predicting none. Where our DFT code holds a lanthanide's 4f shell in the core, it uses pslibrary's PAW files with an added f projector. That projector was set by agreement with VASP, so a repeat in VASP isn't wholly independent.", "caveats": ["The learned potential treated Nd as La. DFT has Nd with its 4f shell in the core, so the edges leave out any 4f levels.", "By our own rule, a cell is partly crystallised if its cations' strongest Bragg peak is over half a perfect crystal's. Glassy ones have 0.15 to 0.4 of it, and some lie between.", "The hybrid's gaps of these glasses can miss those of real films by about 2 eV either way. Silica's is 9.9 eV against a measured 8.9 (Afanas'ev and Stesmans, 2000), and MgO's barriers on GaN are 2.3 eV for holes and 0.1 for electrons, against a measured 1.2 and 2.8 (Supardan and colleagues, 2019)."], "quench_ps": 14.4, "partly_crystallised": false, "gap_ev": {"r2scan": 3.437, "hse06": 4.41, "dielectric_dependent_pbe0": 4.918, "dielectric_dependent_pbe0_with_vibrations": 4.809}, "cations": {"Nd": {"anions_around": 7.0, "median_bond_angstrom": 2.453}, "Sc": {"anions_around": 5.8, "median_bond_angstrom": 2.125}}, "largest_force_left_ev_angstrom": 0.065, "structure_from_learned_potential": {"lattice_angstrom": [[11.314, 0.0, 0.0], [0.0, 11.314, 0.0], [0.0, 0.0, 11.314]], "sites_fractional": [["Sc", 0.998, 0.5718, 0.429], ["Nd", 0.643, 0.4905, 0.6068], ["Sc", 0.8933, 0.3171, 0.6289], ["O", 0.5044, 0.0732, 0.7609], ["Sc", 0.6958, 0.8167, 0.6414], ["O", 0.855, 0.2471, 0.0316], ["Nd", 0.2093, 0.0927, 0.1999], ["Sc", 0.1988, 0.2946, 0.934], ["O", 0.867, 0.5322, 0.2976], ["O", 0.6412, 0.6668, 0.7264], ["O", 0.8139, 0.7785, 0.2232], ["Sc", 0.4833, 0.5745, 0.3156], ["Sc", 0.4576, 0.6802, 0.7259], ["O", 0.3395, 0.2624, 0.827], ["O", 0.8215, 0.4567, 0.7305], ["O", 0.4719, 0.6231, 0.5567], ["O", 0.3088, 0.0779, 0.6139], ["N", 0.2036, 0.7215, 0.0345], ["Nd", 0.1038, 0.0943, 0.6952], ["Sc", 0.6556, 0.9215, 0.3552], ["Nd", 0.4373, 0.1173, 0.9579], ["Sc", 0.4164, 0.2225, 0.6661], ["O", 0.3177, 0.233, 0.0793], ["O", 0.0661, 0.5789, 0.7864], ["Sc", 0.374, 0.9404, 0.72], ["O", 0.0911, 0.214, 0.049], ["O", 0.4891, 0.9401, 0.402], ["Sc", 0.2151, 0.3388, 0.4003], ["Sc", 0.1651, 0.4374, 0.685], ["O", 0.6584, 0.549, 0.2231], ["O", 0.296, 0.5667, 0.748], ["Sc", 0.8475, 0.6162, 0.1189], ["O", 0.7256, 0.8938, 0.8685], ["N", 0.5322, 0.3756, 0.0021], ["O", 0.0406, 0.9214, 0.5894], ["O", 0.0984, 0.3019, 0.7798], ["Sc", 0.4333, 0.7765, 0.4815], ["O", 0.262, 0.0201, 0.844], ["Sc", 0.1809, 0.7146, 0.7113], ["Sc", 0.9375, 0.162, 0.3769], ["O", 0.5746, 0.4535, 0.4183], ["O", 0.7511, 0.5392, 0.9782], ["O", 0.826, 0.5995, 0.5127], ["N", 0.884, 0.7548, 0.9857], ["Sc", 0.7284, 0.6922, 0.8815], ["Sc", 0.4796, 0.3028, 0.3828], ["O", 0.0171, 0.4431, 0.575], ["O", 0.6479, 0.1307, 0.9568], ["O", 0.2365, 0.9593, 0.3709], ["O", 0.3335, 0.1959, 0.3524], ["Sc", 0.3303, 0.6284, 0.9531], ["Sc", 0.0472, 0.6598, 0.9526], ["O", 0.8568, 0.0015, 0.1179], ["O", 0.3482, 0.7087, 0.3387], ["O", 0.9762, 0.9832, 0.3515], ["O", 0.2718, 0.3381, 0.5704], ["O", 0.6198, 0.9508, 0.1804], ["N", 0.0111, 0.552, 0.0908], ["O", 0.5139, 0.8443, 0.6451], ["Sc", 0.8877, 0.9673, 0.5187], ["Sc", 0.7416, 0.8686, 0.0645], ["O", 0.5306, 0.3579, 0.7197], ["O", 0.5824, 0.7346, 0.3516], ["Sc", 0.927, 0.593, 0.6718], ["Sc", 0.9726, 0.8782, 0.2108], ["Sc", 0.6851, 0.0574, 0.7994], ["O", 0.7644, 0.8293, 0.4714], ["O", 0.5935, 0.2875, 0.258], ["O", 0.4953, 0.5876, 0.8814], ["O", 0.2819, 0.8192, 0.5896], ["O", 0.1127, 0.4719, 0.3388], ["O", 0.091, 0.8162, 0.8341], ["Nd", 0.7092, 0.1524, 0.1597], ["Sc", 0.3918, 0.3913, 0.1174], ["Sc", 0.9188, 0.8677, 0.8407], ["Sc", 0.137, 0.8387, 0.4637], ["O", 0.7503, 0.2133, 0.7232], ["O", 0.7504, 0.0709, 0.3948], ["O", 0.5214, 0.1881, 0.5178], ["Sc", 0.7028, 0.1613, 0.5483], ["N", 0.9384, 0.1517, 0.5554], ["O", 0.851, 0.748, 0.728], ["O", 0.9537, 0.0442, 0.8443], ["O", 0.2795, 0.4491, 0.9775], ["O", 0.0913, 0.2313, 0.3172], ["Sc", 0.4358, 0.4181, 0.854], ["Nd", 0.4528, 0.8169, 0.1709], ["Nd", 0.9938, 0.3654, 0.1677], ["Sc", 0.963, 0.0993, 0.0089], ["O", 0.7405, 0.9927, 0.6344], ["O", 0.056, 0.7419, 0.3261], ["O", 0.8416, 0.2762, 0.2741], ["O", 0.0787, 0.6744, 0.5634], ["N", 0.4179, 0.5925, 0.1303], ["O", 0.3448, 0.9634, 0.0774], ["Sc", 0.5818, 0.5563, 0.0539], ["Nd", 0.1968, 0.6205, 0.2153], ["O", 0.3596, 0.4236, 0.3055], ["O", 0.3434, 0.788, 0.8299], ["Nd", 0.7301, 0.3386, 0.8953], ["Sc", 0.3631, 0.0525, 0.4486], ["Sc", 0.2119, 0.8888, 0.9606], ["Sc", 0.7265, 0.4047, 0.3261], ["O", 0.7613, 0.3304, 0.5043], ["Sc", 0.7537, 0.6748, 0.3612], ["O", 0.0847, 0.9636, 0.0849], ["O", 0.6225, 0.7396, 0.033]]}, "structure_after_r2scan": {"lattice_angstrom": [[11.245, -0.069, -0.283], [-0.069, 11.281, 0.068], [-0.283, 0.068, 11.203]], "sites_fractional": [["Sc", 0.0, 0.5684, 0.4255], ["Nd", 0.6469, 0.4879, 0.6076], ["Sc", 0.9029, 0.3139, 0.6453], ["O", 0.4986, 0.0729, 0.7626], ["Sc", 0.6909, 0.8152, 0.64], ["O", 0.8502, 0.2514, 0.0349], ["Nd", 0.2146, 0.0986, 0.1941], ["Sc", 0.1956, 0.2983, 0.9343], ["O", 0.8711, 0.528, 0.2913], ["O", 0.6394, 0.6609, 0.7251], ["O", 0.8178, 0.7788, 0.2219], ["Sc", 0.4839, 0.5762, 0.3219], ["Sc", 0.4543, 0.6745, 0.7182], ["O", 0.3317, 0.2637, 0.822], ["O", 0.8244, 0.4569, 0.7354], ["O", 0.4784, 0.6256, 0.5403], ["O", 0.3026, 0.0766, 0.6118], ["N", 0.2127, 0.7258, 0.0381], ["Nd", 0.1083, 0.0944, 0.7005], ["Sc", 0.6519, 0.9243, 0.3538], ["Nd", 0.4333, 0.1191, 0.9563], ["Sc", 0.4143, 0.2231, 0.6647], ["O", 0.3189, 0.2342, 0.0744], ["O", 0.0737, 0.5806, 0.7848], ["Sc", 0.3718, 0.9375, 0.7201], ["O", 0.0891, 0.2219, 0.0531], ["O", 0.4872, 0.9432, 0.4006], ["Sc", 0.218, 0.3344, 0.3969], ["Sc", 0.1668, 0.4357, 0.681], ["O", 0.6537, 0.5511, 0.235], ["O", 0.2995, 0.5608, 0.733], ["Sc", 0.862, 0.6175, 0.1188], ["O", 0.7274, 0.8938, 0.8716], ["N", 0.5357, 0.3759, 0.0008], ["O", 0.0435, 0.9207, 0.6035], ["O", 0.0861, 0.3001, 0.7723], ["Sc", 0.4258, 0.7822, 0.4751], ["O", 0.2649, 0.0167, 0.8447], ["Sc", 0.1773, 0.7195, 0.7092], ["Sc", 0.9395, 0.1518, 0.3788], ["O", 0.575, 0.4482, 0.4208], ["O", 0.7523, 0.5401, 0.9833], ["O", 0.8185, 0.5923, 0.5065], ["N", 0.8918, 0.7584, 0.9912], ["Sc", 0.7274, 0.6932, 0.8836], ["Sc", 0.4825, 0.2996, 0.3811], ["O", 0.0146, 0.4461, 0.5746], ["O", 0.6432, 0.1294, 0.9598], ["O", 0.2312, 0.9624, 0.3643], ["O", 0.3333, 0.1951, 0.3487], ["Sc", 0.333, 0.6286, 0.9542], ["Sc", 0.0531, 0.6599, 0.9514], ["O", 0.8584, 0.008, 0.1258], ["O", 0.3496, 0.7139, 0.3264], ["O", 0.9787, 0.9668, 0.3674], ["O", 0.2715, 0.3333, 0.5711], ["O", 0.6191, 0.955, 0.1757], ["N", 0.0203, 0.5458, 0.0869], ["O", 0.5101, 0.8437, 0.6466], ["Sc", 0.8861, 0.9638, 0.5297], ["Sc", 0.7399, 0.8735, 0.0654], ["O", 0.5347, 0.3606, 0.725], ["O", 0.5811, 0.7433, 0.3385], ["Sc", 0.9251, 0.5946, 0.6684], ["Sc", 0.9764, 0.8765, 0.212], ["Sc", 0.6786, 0.058, 0.8016], ["O", 0.7605, 0.8279, 0.474], ["O", 0.5898, 0.2862, 0.2546], ["O", 0.4949, 0.5901, 0.8823], ["O", 0.2793, 0.8185, 0.5797], ["O", 0.113, 0.468, 0.3398], ["O", 0.09, 0.815, 0.8365], ["Nd", 0.7088, 0.1547, 0.1609], ["Sc", 0.4009, 0.3893, 0.1172], ["Sc", 0.9203, 0.8703, 0.8411], ["Sc", 0.125, 0.8486, 0.459], ["O", 0.7524, 0.2112, 0.7307], ["O", 0.753, 0.0715, 0.3945], ["O", 0.5225, 0.1872, 0.522], ["Sc", 0.7088, 0.1623, 0.5503], ["N", 0.9377, 0.1508, 0.5593], ["O", 0.8486, 0.7471, 0.7288], ["O", 0.9655, 0.0454, 0.8483], ["O", 0.282, 0.4501, 0.9704], ["O", 0.0909, 0.2239, 0.3141], ["Sc", 0.4333, 0.4202, 0.8505], ["Nd", 0.4522, 0.814, 0.1664], ["Nd", 0.9889, 0.361, 0.1728], ["Sc", 0.9595, 0.1042, 0.0115], ["O", 0.7398, 0.9912, 0.6394], ["O", 0.0617, 0.7373, 0.317], ["O", 0.8408, 0.2748, 0.2809], ["O", 0.0678, 0.6803, 0.56], ["N", 0.4201, 0.5895, 0.129], ["O", 0.3461, 0.9715, 0.0801], ["Sc", 0.5855, 0.5587, 0.0582], ["Nd", 0.2005, 0.6136, 0.2158], ["O", 0.357, 0.4242, 0.3033], ["O", 0.3399, 0.7804, 0.8197], ["Nd", 0.7223, 0.3419, 0.895], ["Sc", 0.3606, 0.0516, 0.4486], ["Sc", 0.2057, 0.8951, 0.9688], ["Sc", 0.7307, 0.4036, 0.3353], ["O", 0.7624, 0.3313, 0.5122], ["Sc", 0.7502, 0.6765, 0.3541], ["O", 0.0845, 0.9675, 0.0875], ["O", 0.6218, 0.7413, 0.0332]]}, "run_times": ["r²SCAN and HSE06 on the channel's crystal in our DFT code (8 atoms): 8 s on 16 vCPUs (Intel Xeon).", "melt, quench and vibrations of the glass with PET-MAD, 6 runs (107 atoms): 1,344 to 2,649 s each on 4 vCPUs (AMD EPYC, Intel Xeon).", "r²SCAN relaxation of the glass in our DFT code, 6 runs (107 atoms): 160 to 1,058 s each on 16 vCPUs (AMD EPYC, Intel Xeon).", "levels of the glass in our DFT code, once with HSE06 and twice with dielectric-dependent PBE0, 6 runs (107 atoms): 272 to 706 s each on 16 vCPUs (AMD EPYC, Intel Xeon).", "melt and quench of the insulator on the channel with PET-MAD, 10 runs (279 atoms): 768 to 2,705 s each on 16 vCPUs (AMD EPYC, Intel Xeon).", "r²SCAN relaxation of the stack in our DFT code, 10 runs (375 atoms): 224 to 622 s each on 16 vCPUs (AMD EPYC, Intel Xeon)."]}